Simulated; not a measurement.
{"formula": "Cs3Fe2Br9", "space_group": "P6_3/mmc", "property": "Bader charges", "method": {"name": "r²SCAN+U+rVV10 (U = 2.5 eV on Fe), with Bader's analysis of the density", "program": "our DFT code", "known_error": "In our tests on over 100 crystals, our DFT code's and VASP's mean charges of an element differed by 0.01 e in the median, and by about 0.3 e at most, in perchlorates, where our DFT code's match a calculation with all the electrons."}, "notes": ["A Bader charge is not an oxidation state: in a salt it's usually smaller, and in an alloy it also counts how the atoms share the space.", "Our own script averages the atoms' charges, and gives any maximum of the density on a bond between two like atoms of a non-metal or metalloid to those atoms.", "The remaining notes are on the crystal's structure and ground state.", "In our tests on five chlorides and bromides, the gap in r²SCAN with a U was up to 1.5 eV too narrow.", "r²SCAN+U+rVV10 can choose the wrong magnetic order, or give one to a crystal that really has none."], "values": {"mean_charges_e": {"Cs": 0.86, "Fe": 1.47, "Br": -0.61}, "mean_basin_volumes_Å3": {"Cs": 36.9, "Fe": 10.4, "Br": 36.1}}, "structure": {"cell": {"a": 7.524, "c": 18.628}, "sites": [["Cs", "2b", 0, 0, 0.25], ["Cs", "4f", "1/3", "2/3", 0.0802], ["Fe", "4f", "1/3", "2/3", 0.6548], ["Br", "6h", 0.5113, 0.0226, 0.25], ["Br", "12k", 0.1715, 0.343, 0.5875]], "relaxed_in": "r²SCAN+U+rVV10 (U = 2.5 eV on Fe)", "starting_structure": "a measured one from the Crystallography Open Database"}, "ground_state": {"method": "r²SCAN+U+rVV10", "program": "our DFT code", "energy_above_hull_meV_per_atom": 0, "magnetic_order": "antiferromagnetic"}, "run_times": {"this_property": ["Our DFT code, r²SCAN+U+rVV10 single point with Bader charges (56 atoms, 36 k-points, spin-polarised): 5.6 min on 16 vCPUs (AMD EPYC)."]}}